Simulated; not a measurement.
{"formula": "Bi2Mo3O12", "space_group": "P2_1/c", "property": "point defect", "of": {"defect": "Bi vacancy", "site": ["Bi", "4e", 0.09, 0.1294, 0.4181]}, "method": {"name": "HSE06 supercell at one k-point, with the atoms held where r²SCAN left them after a search in PBEsol, and corrected for its size", "program": "VASP 6.6.1, with our DFT code for the band gap and the permittivities, and pydefect 0.10.1 for the correction", "known_error": "This sort of defect wasn't checked systematically, but donors' levels deeper than 0.1 eV were 0.3 eV from measured ones on average, and anion vacancies' 0.5 eV."}, "notes": ["Each charge's spin was chosen at a k-point that splits degenerate levels, and in PBEsol unless another came close there, so a higher one may be the true one. Only the nearest neighbours are listed, so longer bonds may be left out.", "In such a compound of Bi and Mo, HSE06's gap may be too wide as well as too narrow, and the levels' depths err with it.", "The remaining notes are on the crystal's structure and ground state.", "With spin–orbit coupling a gap in r²SCAN is usually too narrow, so it needn't be nearer the real one than the gap without."], "caution": "Some of these results are doubtful; see the notes after them.", "values": {"host_band_gap_eV": 3.68, "stable_charges": [3, 2, 1, -3], "further_charges_may_be_stable": true, "transition_levels": [{"charges": "+3/+2", "above_valence_band_eV": 0.1, "below_conduction_band_eV": 3.58}, {"charges": "+2/+1", "above_valence_band_eV": 0.78, "below_conduction_band_eV": 2.91}, {"charges": "+1/-3", "above_valence_band_eV": 1.23, "below_conduction_band_eV": 2.45}]}, "structure": {"cell": {"a": 7.709, "b": 11.463, "c": 11.951, "beta": 114.61}, "sites": [["Bi", "4e", 0.09, 0.1294, 0.4181], ["Bi", "4e", 0.2634, 0.6329, 0.7562], ["Mo", "4e", 0.0435, 0.6139, 0.4191], ["Mo", "4e", 0.2601, 0.1321, 0.8006], ["Mo", "4e", 0.4241, 0.6501, 0.1073], ["O", "4e", 0.0444, 0.2087, 0.8007], ["O", "4e", 0.0606, 0.0542, 0.2394], ["O", "4e", 0.1276, 0.2108, 0.0783], ["O", "4e", 0.1345, 0.5493, 0.5777], ["O", "4e", 0.1564, 0.0584, 0.6603], ["O", "4e", 0.2219, 0.6962, 0.1489], ["O", "4e", 0.2319, 0.7043, 0.4328], ["O", "4e", 0.2962, 0.5606, 0.9791], ["O", "4e", 0.3035, 0.0289, 0.9111], ["O", "4e", 0.3754, 0.2069, 0.4284], ["O", "4e", 0.4568, 0.0503, 0.2799], ["O", "4e", 0.4881, 0.185, 0.7973]], "relaxed_in": "r²SCAN", "starting_structure": "a calculated one from the Materials Project"}, "ground_state": {"method": "r²SCAN", "program": "our DFT code", "energy_above_hull_meV_per_atom": 0, "magnetic_order": "none"}, "notes_on_the_results": {"notes": ["Charges from +3 to −3 were calculated, in a supercell of 136 atoms whose images lie 12.0 Å apart. There, at one mean-value k-point, away from Γ, VASP relaxed 52 defect structures with PBEsol, and then, with r²SCAN, the best at each charge that the defect held. A relaxation stops, often at its first step in the second functional, once it is predicted to gain under 4 meV more in the first or 8 meV in the second, and that gain is counted. One that runs out of steps may have up to 50 meV left. The size correction (after Kumagai and Oba) uses a static permittivity of 18 to 37 by axis. Of two sites it is on the one that is lowest at a charge of −3, by 0.19 eV in PBEsol. Its other charges were started only there, and on another site its levels may differ.", "VASP then ran HSE06 on seven of the defect's structures and on the perfect cell, with the atoms held. Those are the states that were stable in r²SCAN or might become so, and the hybrid hasn't tested any other charge. The valence-band top is the perfect cell's highest level, moved by r²SCAN's step from its k-point to the true top, and the gap of 3.7 eV is HSE06's by our DFT code. These values leave out spin–orbit coupling, which narrows the ground state's gap by 0.17 eV.", "A hybrid can put a charge's structures and spins in another order than r²SCAN does, and tends to favour bonds between anions. So any other one that r²SCAN had relaxed was to be repeated too, if by r²SCAN's differences of energy it would come within 0.2 eV of being stable in HSE06, or within 0.8 eV where it has more such bonds than r²SCAN's choice. That added two runs, at a charge of +3 and +1. For the charge of +3, a state with one more such bond lies 0.38 eV below the first one that HSE06 ran, and takes its place. r²SCAN had put it 0.23 eV above its own choice.", "As the Fermi level rises through the gap, the defect's charge goes from +3 to +2, then +1, then −3. (+3/+2) lies 0.10 eV above the valence-band top and 3.58 eV below the conduction-band bottom. (+2/+1) lies 0.78 eV above the valence-band top and 2.91 eV below the conduction-band bottom. (+1/−3) lies 1.23 eV above the valence-band top and 2.45 eV below the conduction-band bottom. It takes more than one electron at once (negative U), and there the charge 0 lies 0.05 eV higher, −1 lies 0.51 eV higher and −2 lies 0.41 eV higher.", "Counting from the valence-band top, the study from r²SCAN's energies, in the same gap, has (+3/+2) at 0.16 eV; (+2/+1) at 0.74 eV; (+1/−3) at 1.12 eV.", "At a charge of −3, its 6 nearest O (at first 2.23 to 2.61 Å away) move by up to 0.3 Å outwards. At a charge of +1, with two unpaired electrons and 92% of the atoms' spin on two O, one O atom nearby moves 2.6 Å towards the site, and then has 1 Mo at 1.75 Å, while one other O atom moves 2.4 Å towards the site, and two O have formed a bond of 1.22 Å. At a charge of +2, with one unpaired electron and 91% of the atoms' spin on three O, one O atom nearby moves 2.4 Å towards the site, and then has 1 Mo at 1.75 Å, while one other O atom moves 2.4 Å, and 3 atoms have between them formed 2 O–O bonds of 1.34 to 1.39 Å. At a charge of +3, one O atom nearby moves 2.5 Å towards the site, and then has 1 Mo at 1.73 Å, while 3 other O atoms move 2.1 to 2.4 Å, and 4 atoms have between them formed 3 O–O bonds of 1.39 to 1.48 Å.", "At a charge of +2, HSE06 leaves a force of 1.6 eV/Å, net of any in the perfect cell, on an atom, so that state might gain up to some tenths of an eV by relaxing.", "At a charge of −1 or above, the vacancy's holes can bond the anions around it in many ways. So further starting structures brought those anions together, or moved one towards the empty site. The most promising new structures, if any, were also relaxed in r²SCAN, and count where it finds them clearly lower. A still lower one isn't ruled out. That near the valence-band top, and at so high a charge, (+3/+2) may not lie in the gap at all, given the error of the correction for the cell's size.", "The study in r²SCAN has these doubts, which the hybrid hasn't tested. With the Fermi level at the valence-band top, Mo on Bi's site and a distant vacancy of Mo together may cost less, so there this vacancy may turn into such a pair.", "Another form of this crystal is 1 meV per atom lower, so this one may be unstable to a distortion that this supercell can't hold.", "The remaining notes are on the crystal's structure and ground state.", "The ground state's band edges weren't searched for again with spin–orbit coupling, so its gap with that may be too wide.", "Without spin–orbit coupling, a wide gap in r²SCAN of an oxide of Bi is typically within about 10% of the measured edge of absorption."]}, "run_times": {"this_property": ["Our DFT code, r²SCAN single point (68 atoms, 12 k-points): 19 s on 16 vCPUs (AMD EPYC).", "Our DFT code, HSE06 single point with band energies (68 atoms, 6 k-points, bands at 3 k-points): 7.0 min on 32 vCPUs (AMD EPYC).", "Our DFT code, r²SCAN single point with band energies (68 atoms, 24 k-points, bands at 4 k-points): 31 s on 16 vCPUs (AMD EPYC).", "Our DFT code, r²SCAN DFPT Γ-point phonons, permittivity and Born charges with their ground state (68 atoms, 20 k-points, further k-points of its own for the field's response): 13 min on 16 vCPUs (AMD EPYC).", "pydefect, finite-size charge corrections, 75 runs: 2 to 10 s each on 4 vCPUs, summing to 4.2 min.", "Its runs, timed or not, include those on the perfect crystal, and the semilocal search for the defect's structures."]}}